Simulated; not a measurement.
{"formula": "Ni5Cu6", "space_group": "C2/m", "property": "relaxed structure and formation energy", "method": {"name": "r²SCAN", "program": "dft", "known_error": "On magnetic metals in our tests, it missed measured formation enthalpies by 0.08 eV per atom and volumes by 2% on average. Its competing phases and elements may have used any of our builds. Put on one zero, their energies agreed within 0.13 meV per atom in nine of ten, but about one magnetic run in fifty ended in another state."}, "notes": ["A learned potential took the relaxation's first steps, and DFT finished it. No distortion of lower symmetry was looked for, except any that an order of spins or orbitals brings, so the crystal may be unstable against one.", "The hull is built from a list of measured and predicted phases of these elements, in the same method. Most of those were relaxed by a learned potential and then loosely by DFT, which in a few left the potential's cell as it was.", "In our tests the cohesive energies of 22 transition metals missed by 0.4 eV per atom on average, and a compound carries its elements' errors in proportion.", "The states at the Fermi level are averaged over about 0.1 eV.", "A label such as Ni1 counts that element's sites, in the structure's order.", "The formation energy is relative to ferromagnetic fcc Ni and fcc Cu.", "Our list of phases has no other structure of this formula, so none was compared."], "caution": "Some of these results are doubtful; see the notes after them.", "structure": {"cell": {"a": 12.727, "b": 3.521, "c": 5.571, "beta": 105.36}, "sites": [["Ni", "2a", 0, 0, 0], ["Ni", "4i", 0.2716, 0, 0.3701], ["Ni", "4i", 0.3631, 0, 0.8143], ["Cu", "4i", 0.0909, 0, 0.4527], ["Cu", "4i", 0.1824, 0, 0.9109], ["Cu", "4i", 0.4536, 0, 0.2689]], "relaxed_in": "r²SCAN", "before_relaxation": {"source": "a calculated one from the Alexandria database", "space_group": "C2/m", "cell": {"a": 12.917, "b": 3.558, "c": 5.633, "beta": 105.15}, "sites": [["Ni", "2a", 0, 0, 0], ["Ni", "4i", 0.2716, 0, 0.3682], ["Ni", "4i", 0.3629, 0, 0.814], ["Cu", "4i", 0.0914, 0, 0.4528], ["Cu", "4i", 0.1824, 0, 0.9112], ["Cu", "4i", 0.4537, 0, 0.2686]]}}, "values": {"formation_energy_eV_per_atom": 0.05, "energy_above_hull_meV_per_atom": 50, "cohesive_energy_eV_per_atom": 4.19, "band_gap_eV": 0.0, "states_at_fermi_level_per_eV_per_atom": 0.82, "unenhanced_sommerfeld_coefficient_mJ_per_K2_per_mol_of_atoms": 1.93, "density_g_per_cm3": 9.31, "volume_Å3_per_atom": 10.94, "magnetic_order": "ferromagnetic", "kind_of_order_is_decided_in_this_method": false, "net_moment_μB_per_formula_unit": 1.87, "dimensions_of_bonding": 3, "is_polar": false, "nearest_neighbours_Å": {"Ni–Ni": 2.43, "Ni–Cu": 2.46, "Cu–Cu": 2.48}, "neighbours": {"Ni1": "8 Cu (6 at 2.48 and 2 at 2.50 Å) and 4 Ni at 2.50 Å [cuboctahedron]", "Ni2": "5 Ni (2 at 2.43, 1 at 2.44 and 2 at 2.48 Å) and 7 Cu at 2.46 to 2.53 Å [cuboctahedron]", "Ni3": "5 Ni (1 at 2.44, 2 at 2.48 and 2 at 2.50 Å) and 7 Cu (2 at 2.47, 1 at 2.49 and 4 at 2.50 Å) [cuboctahedron]", "Cu1": "6 Ni at 2.46 to 2.49 Å and 6 Cu (2 at 2.50 and 4 at 2.51 Å) [cuboctahedron]", "Cu2": "5 Cu (2 at 2.48, 2 at 2.49 and 1 at 2.51 Å) and 7 Ni (4 at 2.50, 1 at 2.51 and 2 at 2.53 Å) [cuboctahedron]", "Cu3": "5 Ni at 2.48 to 2.52 Å and 7 Cu at 2.49 to 2.53 Å [cuboctahedron]"}, "lowest_mixture_of_other_formulas": [{"formula": "Cu", "share_of_atoms": 0.545}, {"formula": "Ni", "share_of_atoms": 0.455}], "energy_above_that_mixture_meV_per_atom": 50}, "notes_on_the_results": {"notes": ["The relaxed crystal is itself among the listed phases, one from Alexandria.", "The magnetic order is undecided, since the lowest states are too close to rank with confidence. DFT often gives a metal weak moments that the real one lacks, so this one's may not be real."]}, "run_times": {"relaxation_and_ground_state": ["The learned potential PET-OMat, first guess at the structure, which DFT may not use (11 atoms): 9 s on 4 vCPUs (AMD EPYC).", "r²SCAN single point (11 atoms, 80 k-points, spin-polarised): 3 s on one H100 GPU.", "r²SCAN single point (11 atoms, 800 k-points, spin-polarised): 40 s on 16 vCPUs (AMD EPYC).", "r²SCAN single point (11 atoms, 864 k-points, spin-polarised): 61 s on 4 vCPUs (AMD EPYC 9R45).", "r²SCAN relaxation (11 atoms, 336 k-points, spin-polarised, 5 steps): 28 s on 16 vCPUs (Intel Xeon).", "r²SCAN single point (11 atoms, 392 k-points, light settings): 21 s on 4 vCPUs (AMD EPYC).", "r²SCAN single point, 26 runs (spin-polarised): from 10 s (11 atoms, 392 k-points, light settings) to 84 s (22 atoms, 216 k-points, light settings) on 16 vCPUs, summing to 16 min.", "r²SCAN single point, 9 runs (22 atoms, spin-polarised, light settings): from 38 s (196 k-points) to 8.2 min (216 k-points) on 16 vCPUs (AMD EPYC), summing to 35 min.", "r²SCAN relaxation (22 atoms, 432 k-points, spin-polarised, 4 steps): 76 s on 16 vCPUs (AMD EPYC).", "r²SCAN single point with band energies, 2 runs (11 atoms, 864 k-points, bands at 241 k-points, spin-polarised): 45 to 65 s each on 16 vCPUs (AMD EPYC).", "Together these used 15 vCPU-hours and 3 s of an H100."]}}